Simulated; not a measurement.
{"formula": "TiNbO4", "space_group": "P2_1/c", "property": "dielectric response", "method": {"name": "PBEsol+U (U = 4 eV on Ti) perturbation theory, at 0 K, in its magnetic order", "program": "dft", "known_error": "In our tests of PBEsol on magnetic insulators, nearly all with a U, the electronic permittivity was typically 17% above the measured one (17 crystals, whose mean errors ran from 5 to 40%), and the static one typically 15% off, mostly too high, and at worst by about 43% (19, many measured at room temperature)."}, "notes": ["The indices and the reflectance, at normal incidence, hold well below the gap and above the vibrations, and the polarisability is by Clausius and Mossotti's relation. A single permittivity is a mean over directions, and the single index and the reflectance follow from the mean electronic permittivity. The principal indices are listed lowest first, and the birefringence is their spread.", "Tensors have x along a and y in the plane of a and b, and a Born tensor is that of the atom at its site's listed position, with a row for each direction of the field. An element's sites are numbered in the structure's order.", "The listed frequencies are harmonic, at Γ and transverse, with each degenerate set given once, and a negative one is imaginary. Stability away from Γ wasn't calculated.", "The remaining notes are on the crystal's structure and ground state.", "r²SCAN+U can choose the wrong magnetic order, or give one to a crystal that really has none.", "A U can give moments to a compound with one d electron that really has none, as it does the metal SrVO₃, and VO₂, whose ions really pair."], "caution": "Some of these results are doubtful; see the notes after them.", "structure": {"cell": {"a": 5.616, "b": 4.728, "c": 5.652, "beta": 114.12}, "sites": [["Ti", "2a", 0, 0, 0], ["Nb", "2d", 0.5, 0, 0.5], ["O", "4e", 0.162, 0.1981, 0.3648], ["O", "4e", 0.3574, 0.7073, 0.665]], "relaxed_in": "r²SCAN+U (U = 1.4 eV on Ti)", "starting_structure": "a calculated one from the Alexandria database"}, "values": {"static_permittivity": null, "electronic_permittivity": 6.27, "ionic_permittivity": null, "refractive_index": 2.5, "principal_refractive_indices": [2.461, 2.465, 2.587], "birefringence": 0.126, "reflectance_below_the_gap": 0.184, "electronic_polarisability_Å3_per_formula_unit": 10.5, "static_permittivity_tensor": null, "electronic_permittivity_tensor": [[6.12, 0, 0.19], [0, 6.07, 0], [0.19, 0, 6.63]], "born_charges_e": [{"site": "Ti", "mean": 3.96, "tensor": [[4.35, 1.7, 0.21], [1.24, 3.97, -1.08], [0.27, -0.28, 3.55]]}, {"site": "Nb", "mean": 7.88, "tensor": [[7.2, -0.16, -0.02], [0.61, 7.67, 0.14], [-0.17, -0.78, 8.77]]}, {"site": "O1", "mean": -2.83, "tensor": [[-3.3, 1.35, -0.63], [1.51, -2.65, -0.22], [-0.29, -0.44, -2.55]]}, {"site": "O2", "mean": -3.08, "tensor": [[-2.48, -1.3, 0.53], [-1.12, -3.17, 1.63], [0.24, 1.35, -3.61]]}], "infrared_active_frequencies_cm-1": [-84, -66, 112, 136, 171, 178, 200, 247, 248, 313, 319, 332, 368, 378, 417, 435, 435, 496, 498, 525, 525], "permittivity_that_each_adds": null, "other_optical_frequencies_cm-1": [130, 270, 283, 386, 410, 425, 488, 507, 574, 631, 687, 822], "highest_polar_longitudinal_frequency_cm-1": 784}, "ground_state": {"method": "r²SCAN+U", "program": "dft", "energy_above_hull_meV_per_atom": 6, "magnetic_order": "antiferromagnetic"}, "notes_on_the_results": {"notes": ["In r²SCAN+U the gap is under 0.3 eV, so the crystal was relaxed again in PBEsol+U, with a U of 4 eV on Ti. These results are for that crystal, and the structure that is given is the one from which it began. The new cell is 0.3% larger, and its gap on the k-mesh is 1.01 eV.", "The least direct gap is only 1.09 eV in PBEsol+U, whose gaps are usually too narrow, so the electronic permittivity and the figures that grow with it may be too large. In our tests r²SCAN's ε∞ was 7% above measurement in GaAs, but 29% in Cu₂O, whose band edge has d states.", "The static permittivity is too unsure to count as a result. A vibration at Γ is imaginary, at 84i cm⁻¹, so in PBEsol+U the crystal would distort, unless zero-point motion or heat holds it. The ions' response holds only at a minimum. Moving the atoms along the vibration at 84i cm⁻¹ would lower the space group to Pc. From the electrons and the real vibrations alone, the static permittivity would be 52.3 along b, and from 24.6 to 48.6 in the plane of a and c, with a mean of 41.8. That leaves out a polar vibration that came out imaginary or at zero, so a real crystal's value may be far higher for a field along that vibration's dipole.", "The lowest optical vibration's kinetic energy is 55% Nb, 29% O and 16% Ti, and the highest one's 100% O.", "By site, the lowest vibration's kinetic energy is 55% Nb, 16% Ti, 14% O1 and 14% O2.", "With so narrow a gap the electronic permittivity can be far off.", "The structure's symmetry forbids piezoelectricity.", "The remaining notes are on the crystal's structure and ground state.", "The crystal lies 6 meV per atom above another structure of this formula, one from Alexandria in space group C2/m."]}, "run_times": {"this_property": ["PBEsol+U single point, 4 runs (24 atoms, spin-polarised): from 20 s (24 k-points, light settings) to 37 s (36 k-points) on 4 vCPUs (Intel Xeon), summing to 1.8 min.", "PBEsol+U single point (24 atoms, 144 k-points, spin-polarised): 23 s on 16 vCPUs (Intel Xeon).", "PBEsol+U search for the lowest filling of the orbitals, 2 runs (24 atoms, spin-polarised, light settings): 12 s (8 k-points) and 2.1 min (12 k-points) on 4 vCPUs (Intel Xeon).", "PBEsol+U relaxation (24 atoms, 60 k-points, spin-polarised, 6 steps): 33 s on 16 vCPUs (Intel Xeon).", "PBEsol+U single point with band energies, 3 runs (24 atoms, 144 k-points, spin-polarised): from 11 s (bands at 10 k-points) to 51 s (bands at 97 k-points) on 16 vCPUs, summing to 91 s.", "PBEsol+U DFPT Γ-point phonons, permittivity and Born charges with their ground state (24 atoms, 105 k-points, further k-points of its own for the field's response, spin-polarised): 21 min on 16 vCPUs (Intel Xeon).", "Together these used 6.5 vCPU-hours."]}}